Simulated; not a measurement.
{"formula": "CuInCr4S8", "space_group": "F-43m", "property": "electronic permittivity and Born charges", "method": {"name": "HSE06 perturbation theory, with the ions held, on the structure from r²SCAN, in its magnetic order and averaged over that order's domains", "program": "dft", "known_error": "In our tests of HSE06 on 15 magnetic insulators, beside four in which it gave no value or didn't finish, the electronic permittivity was typically 6% from the measured one, and no crystal's mean error was much over 10%, except in two compounds of Eu, whose values were 20 and 51% too high."}, "notes": ["The structure's stability wasn't tested in HSE06.", "The remaining notes are on the crystal's structure and ground state.", "r²SCAN can choose the wrong magnetic order, or give one to a crystal that really has none."], "caution": "Some of these results are doubtful; see the notes after them.", "values": {"electronic_permittivity": null, "refractive_index": null, "principal_refractive_indices": null, "birefringence": null, "reflectance_below_the_gap": null, "electronic_polarisability_Å3_per_formula_unit": null, "electronic_permittivity_tensor": null, "born_charges_e": null}, "structure": {"cell": {"a": 10.073}, "sites": [["Cu", "4a", 0, 0, 0], ["In", "4c", 0.25, 0.25, 0.25], ["Cr", "16e", 0.6304, 0.6304, 0.6304], ["S", "16e", 0.3897, 0.3897, 0.3897], ["S", "16e", 0.8676, 0.8676, 0.8676]], "relaxed_in": "r²SCAN", "starting_structure": "a calculated one from the Materials Cloud three-dimensional crystals database, as copied in the data set Massive Atomic Diversity"}, "ground_state": {"method": "r²SCAN", "program": "dft", "energy_above_hull_meV_per_atom": 0, "magnetic_order": "antiferromagnetic"}, "notes_on_the_results": {"notes": ["The numbers that follow are only as calculated, and are too unsure to count as results. The response to a field didn't converge with the k-points of our usual mesh, and a run on a finer one gave no result.", "Electronic permittivity ε∞, with the ions held: 7.93. Well below the gap and above the vibrations, the mean gives a refractive index of 2.816.", "Born charges in e, as means over directions: Cu +0.65, In +3.20, Cr +2.19 (principal values +1.52, +1.52 and +3.53), S1 −1.80 (principal values −2.01, −1.69 and −1.69), S2 −1.36 (principal values −1.57, −1.57 and −0.93).", "Where the gap without exact exchange is narrow or closed, as it is here, HSE06's electronic permittivity can be far off.", "The remaining notes are on the crystal's structure and ground state.", "In its magnetic order, a distortion strains the crystal by up to 0.3% and shifts atoms by up to 0.01 Å, which is averaged out in the structure that is given.", "Without a U, the gap in r²SCAN of a compound with moments on an open d shell can be several times too narrow."]}, "run_times": {"this_property": ["HSE06 single point (28 atoms, 3×3×3 k-mesh, spin-polarised): 7.5 min on 16 vCPUs (Intel Xeon).", "HSE06 DFPT permittivity and Born charges with their ground state (28 atoms, 3×3×3 k-mesh, spin-polarised): 94 min on 32 vCPUs (AMD EPYC).", "PBEsol+U single point, 2 runs (28 atoms, spin-polarised): 58 s (36 k-points) and 2.0 min (72 k-points) on 4 vCPUs (AMD EPYC).", "PBEsol+U single point with band energies, 3 runs (28 atoms, 72 k-points, spin-polarised): from 50 s (bands at 5 k-points) to 80 s (bands at 45 k-points) on 16 vCPUs (AMD EPYC), summing to 3.3 min.", "HSE06 DFPT permittivity and Born charges with their ground state, unfinished (28 atoms, 64 k-points, spin-polarised): 10 h on 32 vCPUs (AMD EPYC).", "Together these used 373 vCPU-hours."]}}